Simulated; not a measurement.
{"material": "amorphous SiO₂/largely crystalline HfO₂ with an oxide layer of 75% Dy and 25% La", "family": "dipole layers between amorphous silica and largely crystalline hafnia", "design": {"dopant": "La", "codopant": "Dy", "share": 75}, "added_cations_1e14_per_cm2": {"Dy": 5.44, "La": 1.81}, "method": "Learned potentials made this structure. NEP89 quenched the two films, and PET-MAD relaxed them, and then, with every mass set to 25 u, melted the middle of the stack at 5000 K, held it at 3200 K for 4.5 ps, cooled it to 1400 K in 9 ps and then to 100 K, and relaxed it. r²SCAN in our DFT code at 500 eV (PAW, Γ point, dipole correction) then relaxed it for up to 12 steps, towards 0.12 eV/Å. Atoms tagged 0 stayed where the potentials put them, and those tagged 2 moved as one body. The undoped stacks' and crystalline oxides' values were calculated beforehand in our DFT code, with the same PAW files. A threshold shift is the vacuum step of a blank, which is the same stack with a layer of HfO₂, less this stack's. The learned potential is poor for open 4f shells, so it melted Y in place of Dy, and only the DFT relaxation tells the two apart. There Dy is trivalent, with its 4f electrons held in the core, so their levels are left out of the gap.", "check_against_measurements": "This method missed its check: for six elements, differences between mean shifts were 0.32 V off, where 0.25 was allowed and predicting no change gives 0.44. That supports a large change's direction, and not its size. The other quantities are unchecked. Measured with Dy alone, in other stacks: about −0.25 V from a 1 nm cap, of which an unknown share reached the interface (Van Elshocht et al., Journal of Vacuum Science and Technology B 27, 209, 2009).", "limits": "There is no silicon channel, gate metal or fixed charge, and the layer was put at the interface by hand. The potentials have no explicit long-range electrostatics. PET-MAD's energies favour large dipoles more than r²SCAN's do, so it probably exaggerates differences between layers. The slab's free faces can set its gap. The melt's height is fixed by an assumed volume for each oxide, which the added thickness mostly repeats.", "note": "This is one small glass. Its step scatters from glass to glass by 0.6 to 1.2 V, depending on the layer, so only the mean of many is a prediction. A state's shares are as our DFT code divides it among the atoms, and another division would give other shares.", "caution": "Some of these results are doubtful; see the notes after them.", "zero_of_the_shifts": "The blank only adds HfO₂ to HfO₂, which should shift nothing, yet its vacuum step lies 0.26 ± 0.05 V from that of the stack with no layer, for an unknown cause. So the zero of these shifts is unsure by about that much, and those from the blank were mostly more negative than the measured ones.", "threshold_shift_of_all_cells_V": {"mean": -0.403, "standard_error": 0.076, "cells": 128, "mean_from_the_stack_with_no_layer": -0.138}, "r2SCAN": {"vacuum_step_hafnia_less_silica_eV": -1.444, "slab_gap_eV": 4.201, "highest_filled_state_shares": {"O": 0.95, "Si": 0.0, "Hf": 0.05, "Dy": 0.0, "La": 0.0}, "lowest_empty_state_shares": {"O": 0.38, "Si": 0.0, "Hf": 0.58, "Dy": 0.02, "La": 0.02}, "threshold_shift_V": -0.451, "largest_force_left_eV_per_angstrom": 0.042, "dopants": {"Dy": {"effective_coordination_number": 5.34, "oxygen_bond_angstrom": 2.271, "share_of_its_oxygens_on_Si": 0.66, "share_of_its_oxygens_on_Hf": 0.62}, "La": {"effective_coordination_number": 5.66, "oxygen_bond_angstrom": 2.441, "share_of_its_oxygens_on_Si": 0.3, "share_of_its_oxygens_on_Hf": 0.7}}, "Si_O_Si_bridges": 38, "oxygens_on_one_Si": 20, "O_O_bonds": 0}, "structure_from_the_learned_potentials": {"cell_angstrom": [10.5, 10.5, 29.0], "elements": "O O O O Si Si O Si Si Si Si O O Si O O O O Si O O O Si O O O Si Si O Si Si Si Si O O O O Si O O O Si O Si O O O O Si O O O O O O Si Si O Si O O O O O Si O O O O Si O O Hf O O O O O O O O O O O O O O Hf O Hf O Hf O O Hf O O O O O Hf Hf O Hf O O O O O Hf O Hf Hf Hf O Hf O Hf O Hf O O O O O O Hf Hf Hf O Hf O O O Hf Hf Hf O O O O Hf Hf O Dy Dy O Dy O O O La O O O O O O O Dy O Dy La Dy", "tags": "11100110101111110100100100100100010101110111101110000011010011101010010111211112112221122211221212112121222222211222121212121112221211212112111211111111111111111111", "positions_angstrom": [[10.082, 2.682, 18.585], [8.971, 5.61, 14.301], [1.92, 3.136, 10.462], [1.158, 9.436, 7.104], [10.282, 9.322, 7.911], [9.073, 6.652, 12.985], [2.028, 1.704, 12.622], [3.871, 9.848, 6.419], [1.659, 1.607, 11.013], [7.702, 5.45, 6.37], [3.921, 0.177, 9.348], [7.859, 7.71, 13.22], [1.44, 5.489, 11.029], [9.787, 2.698, 16.999], [6.034, 8.181, 19.733], [0.083, 1.302, 10.706], [6.388, 6.367, 6.171], [8.911, 5.724, 11.674], [8.786, 3.986, 8.763], [4.925, 8.612, 6.249], [10.31, 4.34, 9.162], [4.45, 1.598, 8.74], [5.206, 7.167, 6.932], [6.766, 4.42, 12.458], [5.641, 7.363, 8.497], [8.546, 9.056, 5.331], [3.456, 7.555, 11.827], [4.771, 2.083, 7.227], [7.656, 3.997, 5.636], [1.303, 4.543, 9.766], [1.164, 9.407, 5.493], [3.706, 4.853, 7.827], [9.131, 0.048, 5.734], [4.85, 4.899, 9.005], [3.899, 6.18, 6.891], [7.94, 3.812, 10.145], [9.299, 10.493, 7.363], [9.813, 9.627, 16.431], [8.224, 10.324, 10.802], [4.135, 6.852, 10.575], [9.624, 7.906, 7.45], [9.801, 10.358, 10.713], [2.051, 8.275, 11.43], [7.559, 4.984, 11.19], [5.02, 10.013, 10.3], [0.422, 7.996, 5.085], [2.587, 0.552, 10.233], [6.651, 6.168, 10.554], [5.33, 6.3, 9.654], [3.931, 3.467, 6.995], [6.352, 2.299, 7.095], [4.395, 0.877, 6.184], [0.125, 0.099, 5.027], [2.744, 9.601, 5.234], [9.743, 4.178, 16.238], [0.9, 8.557, 12.538], [9.46, 7.758, 5.814], [10.386, 9.712, 12.104], [7.792, 2.586, 6.441], [8.871, 6.288, 5.594], [6.447, 2.945, 14.59], [0.058, 7.254, 12.977], [8.353, 2.018, 16.668], [8.246, 1.367, 5.452], [5.914, 4.274, 13.822], [8.867, 2.793, 7.652], [4.393, 3.797, 13.438], [2.251, 5.004, 8.526], [7.91, 5.144, 7.976], [9.772, 4.156, 14.558], [3.472, 9.816, 8.007], [10.405, 9.45, 9.499], [4.985, 9.794, 16.752], [5.883, 0.192, 18.609], [1.467, 9.405, 23.97], [4.923, 5.822, 18.718], [2.123, 4.52, 17.196], [0.958, 9.774, 16.607], [5.57, 2.538, 19.916], [6.71, 5.907, 23.973], [3.268, 9.464, 20.242], [6.577, 0.434, 13.411], [1.782, 7.655, 22.153], [9.525, 9.41, 23.92], [9.522, 5.914, 23.928], [2.461, 6.953, 15.783], [0.982, 0.363, 19.515], [5.562, 0.657, 23.542], [4.312, 4.164, 21.96], [8.154, 5.911, 22.451], [5.909, 0.996, 15.992], [4.235, 7.528, 19.759], [4.312, 0.658, 21.955], [7.038, 4.159, 22.157], [7.406, 9.046, 18.683], [7.037, 0.659, 22.157], [3.136, 5.848, 20.385], [4.268, 5.917, 23.918], [8.556, 7.483, 18.344], [9.175, 10.234, 17.869], [5.566, 4.159, 23.545], [4.343, 0.9, 19.853], [7.036, 7.659, 22.16], [4.283, 4.152, 19.798], [1.785, 0.657, 22.153], [9.564, 0.659, 21.967], [9.524, 2.409, 23.922], [6.711, 9.409, 23.973], [1.783, 4.161, 22.147], [2.9, 9.407, 22.437], [4.269, 9.41, 23.91], [9.626, 0.747, 19.762], [1.969, 9.553, 18.423], [0.32, 0.657, 23.548], [9.563, 4.161, 21.968], [5.562, 7.658, 23.546], [6.024, 5.51, 14.858], [0.32, 4.158, 23.549], [3.745, 8.458, 17.932], [0.317, 7.656, 23.551], [8.637, 9.485, 20.289], [1.466, 5.904, 23.971], [10.388, 5.475, 19.093], [1.467, 2.411, 23.964], [3.706, 10.128, 15.145], [3.033, 2.5, 20.145], [7.788, 1.358, 14.764], [2.903, 5.909, 22.44], [8.152, 9.409, 22.449], [4.269, 2.41, 23.909], [8.904, 4.18, 19.676], [6.711, 2.408, 23.969], [2.94, 2.186, 15.376], [0.903, 7.925, 18.828], [8.154, 2.408, 22.448], [9.751, 7.227, 19.854], [2.901, 2.41, 22.435], [3.354, 0.686, 17.961], [8.389, 2.272, 20.353], [9.565, 7.656, 21.967], [8.257, 5.934, 20.445], [2.521, 2.589, 17.209], [3.384, 8.178, 14.512], [4.312, 7.657, 21.957], [1.235, 0.771, 14.597], [2.332, 4.415, 12.656], [6.882, 9.054, 16.738], [7.317, 7.373, 15.356], [9.125, 2.752, 14.073], [4.454, 8.565, 12.657], [7.577, 4.142, 18.303], [4.216, 5.623, 16.577], [4.396, 3.369, 17.725], [5.07, 7.917, 15.581], [0.615, 1.985, 16.4], [0.772, 4.33, 14.076], [3.123, 6.543, 13.086], [9.433, 0.088, 15.128], [9.448, 8.109, 15.986], [6.445, 2.404, 17.831], [1.636, 9.16, 13.857], [4.657, 1.524, 14.181], [0.538, 6.294, 16.904], [6.497, 9.497, 11.75]]}, "structure_after_r2SCAN": {"cell_angstrom": [10.5, 10.5, 29.0], "elements": "O O O O Si Si O Si Si Si Si O O Si O O O O Si O O O Si O O O Si Si O Si Si Si Si O O O O Si O O O Si O Si O O O O Si O O O O O O Si Si O Si O O O O O Si O O O O Si O O Hf O O O O O O O O O O O O O O Hf O Hf O Hf O O Hf O O O O O Hf Hf O Hf O O O O O Hf O Hf Hf Hf O Hf O Hf O Hf O O O O O O Hf Hf Hf O Hf O O O Hf Hf Hf O O O O Hf Hf O Dy Dy O Dy O O O La O O O O O O O Dy O Dy La Dy", "tags": "11100110101111110100100100100100010101110111101110000011010011101010010111211112112221122211221212112121222222211222121212121112221211212112111211111111111111111111", "positions_angstrom": [[10.005, 2.582, 18.529], [8.882, 5.596, 14.304], [1.873, 3.132, 10.465], [1.158, 9.436, 7.104], [10.282, 9.322, 7.911], [8.979, 6.609, 12.965], [1.954, 1.671, 12.605], [3.871, 9.848, 6.419], [1.604, 1.595, 10.994], [7.702, 5.45, 6.37], [3.895, 0.185, 9.343], [7.76, 7.664, 13.186], [1.43, 5.489, 11.021], [9.703, 2.606, 16.945], [5.944, 8.097, 19.694], [0.028, 1.304, 10.666], [6.388, 6.367, 6.171], [8.831, 5.625, 11.7], [8.786, 3.986, 8.763], [4.925, 8.612, 6.249], [10.298, 4.359, 9.161], [4.45, 1.598, 8.74], [5.206, 7.167, 6.932], [6.665, 4.288, 12.412], [5.641, 7.363, 8.497], [8.546, 9.056, 5.331], [3.383, 7.491, 11.782], [4.771, 2.083, 7.227], [7.656, 3.997, 5.636], [1.293, 4.549, 9.758], [1.164, 9.407, 5.493], [3.706, 4.853, 7.827], [9.131, 0.048, 5.734], [4.86, 4.885, 8.987], [3.899, 6.18, 6.891], [7.908, 3.76, 10.117], [9.299, 10.493, 7.363], [9.723, 9.562, 16.364], [8.184, 10.292, 10.79], [4.089, 6.833, 10.523], [9.624, 7.906, 7.45], [9.759, 10.355, 10.697], [1.986, 8.231, 11.396], [7.488, 4.896, 11.184], [4.975, 10.014, 10.306], [0.422, 7.996, 5.085], [2.548, 0.564, 10.2], [6.605, 6.114, 10.573], [5.314, 6.291, 9.644], [3.931, 3.467, 6.995], [6.352, 2.299, 7.095], [4.395, 0.877, 6.184], [0.125, 0.099, 5.027], [2.744, 9.601, 5.234], [9.646, 4.094, 16.202], [0.826, 8.519, 12.491], [9.46, 7.758, 5.814], [10.368, 9.732, 12.088], [7.792, 2.586, 6.441], [8.871, 6.288, 5.594], [6.326, 2.876, 14.593], [-0.053, 7.231, 12.892], [8.268, 1.934, 16.606], [8.246, 1.367, 5.452], [5.818, 4.194, 13.786], [8.867, 2.793, 7.652], [4.291, 3.733, 13.427], [2.251, 5.004, 8.526], [7.91, 5.144, 7.976], [9.658, 4.119, 14.526], [3.472, 9.816, 8.007], [10.384, 9.438, 9.5], [4.876, 9.71, 16.702], [5.787, 0.089, 18.563], [1.391, 9.272, 23.917], [4.852, 5.723, 18.671], [2.039, 4.427, 17.178], [0.868, 9.69, 16.562], [5.472, 2.416, 19.866], [6.634, 5.774, 23.919], [3.164, 9.347, 20.194], [6.488, 0.379, 13.362], [1.706, 7.522, 22.1], [9.449, 9.277, 23.867], [9.445, 5.782, 23.874], [2.388, 6.848, 15.718], [0.894, 0.266, 19.452], [5.486, 0.525, 23.488], [4.236, 4.032, 21.907], [8.078, 5.778, 22.398], [5.822, 0.892, 15.939], [4.161, 7.417, 19.706], [4.236, 0.525, 21.902], [6.962, 4.027, 22.104], [7.315, 8.948, 18.618], [6.96, 0.526, 22.103], [3.062, 5.723, 20.336], [4.192, 5.784, 23.865], [8.43, 7.367, 18.277], [9.074, 10.146, 17.806], [5.49, 4.026, 23.491], [4.249, 0.776, 19.806], [6.96, 7.526, 22.106], [4.201, 4.038, 19.737], [1.709, 0.525, 22.1], [9.488, 0.526, 21.913], [9.448, 2.276, 23.868], [6.635, 9.276, 23.92], [1.706, 4.028, 22.094], [2.824, 9.274, 22.384], [4.193, 9.277, 23.857], [9.54, 0.625, 19.707], [1.874, 9.44, 18.376], [0.243, 0.524, 23.494], [9.487, 4.028, 21.914], [5.486, 7.525, 23.492], [5.941, 5.454, 14.787], [0.244, 4.025, 23.495], [3.65, 8.353, 17.884], [0.241, 7.523, 23.498], [8.561, 9.351, 20.225], [1.39, 5.771, 23.918], [10.277, 5.375, 19.012], [1.391, 2.278, 23.911], [3.578, 10.063, 15.106], [2.946, 2.383, 20.078], [7.71, 1.306, 14.707], [2.826, 5.776, 22.386], [8.076, 9.276, 22.396], [4.193, 2.277, 23.856], [8.818, 4.059, 19.619], [6.634, 2.276, 23.915], [2.872, 2.101, 15.373], [0.783, 7.829, 18.76], [8.078, 2.276, 22.394], [9.629, 7.115, 19.785], [2.825, 2.277, 22.382], [3.262, 0.574, 17.909], [8.298, 2.14, 20.29], [9.488, 7.523, 21.914], [8.171, 5.808, 20.394], [2.419, 2.494, 17.198], [3.309, 8.092, 14.459], [4.235, 7.524, 21.904], [1.247, 0.653, 14.591], [2.239, 4.346, 12.65], [6.788, 8.979, 16.685], [7.223, 7.302, 15.315], [8.973, 2.752, 14.012], [4.378, 8.497, 12.624], [7.486, 4.013, 18.263], [4.13, 5.517, 16.522], [4.314, 3.268, 17.672], [4.979, 7.847, 15.536], [0.534, 1.902, 16.346], [0.659, 4.313, 14.055], [3.057, 6.467, 13.034], [9.369, 0.039, 15.07], [9.346, 8.049, 15.928], [6.35, 2.273, 17.787], [1.552, 9.05, 13.84], [4.578, 1.458, 14.146], [0.449, 6.206, 16.83], [6.453, 9.451, 11.731]]}, "notes_on_the_results": {"known_limit": "Where our DFT code holds a lanthanide's 4f shell in the core, it uses pslibrary's PAW files with an added f projector. That projector was set by agreement with VASP, so a repeat in VASP isn't wholly independent. "}, "run_times": ["melt and quench of 2 cells with the learned potential PET-MAD, 64 runs (164 atoms): 2,496 to 7,906 s each on 4 vCPUs (AMD EPYC, Intel Xeon).", "r²SCAN relaxation in our DFT code, 128 runs (164 atoms): 144 to 1,318 s each on 16 vCPUs (AMD EPYC, Intel Xeon).", "HSE06 single point in our DFT code, 4 runs (164 atoms): 440 to 667 s each on 16 vCPUs (AMD EPYC)."]}